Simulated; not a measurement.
{"formula": "TiB2", "space_group": "P6/mmm", "property": "the thermal expansion, the Grüneisen parameter, and the volume and bulk modulus when warm", "method": {"name": "quasi-harmonic phonons, starting from the crystal as relaxed in r²SCAN", "program": "The DFT code; the learned potential PET-OMAD; the learned potential PET-MAD; the learned potential PET-OMat", "settings": {"functional": "PBEsol", "axes": true}, "run_in": "PBEsol", "by_quantity": ["bulk modulus: PBEsol, Reuss's bound at 300 K, on the crystal relaxed again in that", "Grüneisen parameter: PBEsol, quasi-harmonic to first order, at 300 K, on the crystal relaxed again in that", "heat capacity: PBEsol, quasi-harmonic to first order, at constant pressure, with the electrons' part, if any, at 300 K, on the crystal relaxed again in that", "linear thermal expansion: PBEsol, quasi-harmonic to first order, at 300 K, on the crystal relaxed again in that; a mean over directions", "mean linear thermal expansion: PBEsol, quasi-harmonic to first order, on the crystal relaxed again in that; a mean over directions"], "in_general": "Phonons at a few wavevectors are calculated with the crystal pulled and pushed, after relaxing it in the chosen functional. Grüneisen's relation gives the expansion, at the volume of 0 K. Further anharmonicity and magnetic disorder are left out. For 50 simple crystals at 300 K, PBEsol and r²SCAN were typically 5–10% off measurement, and one time in ten a quarter off (Adachi, 2009; Corruccini and Gniewek, 1961; others). The DFT code gives the forces and stresses. Our own scripts take the compliance and the phonons by finite differences, and sum over the modes. Learned potentials, on structures that they relaxed, usually guide the choice of wavevectors and swelling.", "caveats": ["Learned potentials only chose its wavevectors and screened its stability.", "This first-order formula was chosen here over the full quasi-harmonic one because it matched measured expansions better, and this crystal may have been among those compared."]}, "values": {"mean_linear_thermal_expansion_at_300_K_by_PBEsol_in_10⁻⁶/K": 4.9, "mean_linear_thermal_expansion_from_300_to_1000_K_by_PBEsol_in_10⁻⁶/K": 6.9, "mean_Grüneisen_parameter_at_300_K_by_PBEsol": 1.3, "thermal_pressure_coefficient_at_300_K_by_PBEsol_in_MPa/K": 3.73, "Reuss_bulk_modulus_at_300_K_by_PBEsol_in_GPa": "253.9 (and 263.2 at 0 K without vibrations)", "heat_capacity_at_constant_pressure_at_300_K_by_PBEsol_in_J/(K·mol_of_atoms)": 14.7, "volume_at_300_K_with_vibrations_by_PBEsol_in_Å³_per_atom": "8.46 (and 8.37 without them)", "mean_linear_thermal_expansion_at_300_K_in_the_full_quasi-harmonic_approximation_by_PBEsol_in_10⁻⁶/K": 4.9, "share_of_the_positive_part_of_the_expansion_at_300_K_that_modes_with_a_negative_Grüneisen_parameter_cancel_by_PBEsol_in_%": 0, "thermal_expansion_along_a_at_300_K_by_PBEsol_in_10⁻⁶/K": 3.7, "thermal_expansion_along_b_at_300_K_by_PBEsol_in_10⁻⁶/K": 3.7, "thermal_expansion_along_c_at_300_K_by_PBEsol_in_10⁻⁶/K": 7.2, "lowest_thermal_expansion_in_any_direction_at_300_K_by_PBEsol_in_10⁻⁶/K": 3.7, "highest_thermal_expansion_in_any_direction_at_300_K_by_PBEsol_in_10⁻⁶/K": 7.2}, "structure": {"cell": {"a": 3.025, "c": 3.222}, "sites": [["Ti", "1a", 0, 0, 0], ["B", "2d", "1/3", "2/3", 0.5]], "relaxed_in": "r²SCAN", "starting_structure": "a measured one from the Crystallography Open Database"}, "notes_on_the_results": {"notes": ["Thermal expansion, quasi-harmonic to first order, in the DFT code with PBEsol, after relaxing the crystal again in that method, to 8.37 Å³ per atom. The phonons are frozen waves at 8 special wavevectors, in supercells of up to 18 atoms, with the crystal pulled and pushed by up to 0.8%. As a check, a set that samples the zone more coarsely (2 special wavevectors, in supercells of up to 12 atoms) gives a mean coefficient of 4.8 × 10⁻⁶/K and a mean Grüneisen parameter of 1.29. Along an axis the two sets differ by up to 0.1. Both sets were chosen by the learned potentials PET-OMAD and PET-MAD, which give 6.0 and 6.6 × 10⁻⁶/K for the mean coefficient, on structures that the potentials relaxed and DFT didn't.", "At 300 K the mean linear coefficient is 4.9 × 10⁻⁶/K: 3.7 across c and 7.2 along c. The mean coefficient is 0.9 at 100 K, 3.2 at 200 K, 5.9 at 400 K, 6.6 at 500 K, 7.3 at 700 K, 7.8 at 1000 K and 8.0 at 1300 K, and averages 6.9 from 300 to 1000 K. The modes and the stiffness are kept as at 0 K, so a real crystal's coefficient usually rises further when hot.", "At 300 K the coefficient is the mean Grüneisen parameter, 1.30, times the heat capacity, 2.88 J/(K cm³), over three times the bulk modulus, 255.5 GPa by Reuss's bound, all at the volume that zero-point motion gives at 0 K. The first two multiply to the thermal pressure coefficient, by which the pressure rises at fixed volume: 3.73 MPa/K. The full quasi-harmonic approximation, which lets the crystal soften as it swells and here, as a simplification, takes each frequency as a straight line in the strain, gives 4.9 × 10⁻⁶/K, which is no surer.", "The lowest third of the modes, at 303 cm⁻¹ on average and with 93% of their kinetic energy on Ti, have a Grüneisen parameter of 1.43, and add 2.6 × 10⁻⁶/K to the mean coefficient. For the middle third (547 cm⁻¹, 94% on B) those are 1.18 and 1.5, and for the highest (807 cm⁻¹, 99% on B) 1.17 and 0.8. In the coarser set of wavevectors the parameters differ from these by up to 0.04, and the frequencies by up to 2%. No mode at these wavevectors has a negative Grüneisen parameter.", "If the cell were held, the thermal pressure would grow by 3.46 across c and 4.11 along c, in MPa/K. The compliances that turn that into strain, at the volume of 0 K, are S₁₁ + S₁₂ = 1.47, S₁₃ = −0.33 and S₃₃ = 2.31 per TPa.", "Zero-point motion changes the static crystal's volume by +0.94%, and warming to 300 K by a further +0.19%, which makes 8.46 Å³ per atom. That takes the bulk modulus from the static crystal's 263.2 GPa to 253.9. The heat capacity at 300 K is 14.7 J/(K·mol of atoms) at constant volume, and 14.7 at constant pressure. Of each, 0.1 is the electrons'.", "The calculated modes' frequencies follow, in cm⁻¹ at the volume of 0 K, with each one's Grüneisen parameter under an even pressure in brackets. At q = (1/6, 0, 0), which stands for 7.4% of the zone: 156 (1.40), 161 (0.96), 228 (1.30), 518 (1.33), 524 (1.78), 550 (1.29), 568 (0.93), 889 (1.30), 912 (1.22). At q = (1/6, 0, 1/3), which stands for 14.8% of the zone: 245 (1.17), 273 (1.43), 330 (1.78), 479 (1.28), 516 (1.29), 546 (1.56), 609 (0.86), 891 (1.29), 897 (1.23). At M, which stands for 3.7% of the zone: 303 (1.44), 325 (1.66), 365 (1.51), 519 (0.89), 525 (1.28), 556 (1.13), 790 (0.90), 832 (1.27), 860 (1.43). At q = (1/2, 0, 1/3), which stands for 7.4% of the zone: 328 (1.17), 330 (1.77), 338 (1.39), 522 (0.90), 551 (1.39), 581 (0.97), 780 (0.89), 816 (1.32), 879 (1.41). At q = (1/6, 1/6, 0), which stands for 7.4% of the zone: 250 (1.50), 254 (1.15), 316 (1.51), 530 (1.61), 536 (1.11), 564 (0.98), 614 (1.14), 884 (1.37), 895 (1.19). At q = (1/6, 1/6, 1/3), which stands for 14.8% of the zone: 273 (1.14), 299 (1.42), 341 (1.69), 520 (1.03), 548 (1.50), 597 (0.90), 612 (1.18), 879 (1.19), 884 (1.36). At q = (1/3, 1/6, 0), which stands for 14.8% of the zone: 309 (1.40), 324 (1.63), 354 (1.49), 531 (1.31), 555 (1.09), 568 (0.87), 727 (1.07), 832 (1.18), 890 (1.39). At q = (1/3, 1/6, 1/3), which stands for 29.6% of the zone: 316 (1.36), 321 (1.40), 342 (1.57), 553 (1.33), 565 (0.86), 581 (0.99), 723 (1.08), 826 (1.19), 886 (1.40). Here q is in the reciprocal axes of the conventional cell.", "In DFT the crystal is stable at the wavevectors that were calculated, near the volume that zero-point motion gives it, and hasn't been tested elsewhere. The electrons are smeared by 0.25 eV, which can hide an instability that comes from states near the Fermi level. The crystal is stable throughout the zone in the learned potentials PET-OMAD, PET-MAD and PET-OMat, on structures that the potentials relaxed and DFT didn't. In a metal the axes are much less sure than their mean. Left out are defects, melting and other changes of phase, and any anharmonicity beyond the modes' shift with strain."]}, "run_times": {"this_calculation": ["PBEsol single point, 83 runs: from 1 s (3 atoms, 448 k-points) to 34 s (18 atoms, 192 k-points) on 4 vCPUs, summing to 19 min.", "PBEsol single point, 40 runs (18 atoms): from 3 s to 12 s (both of those: 210 k-points) on 16 vCPUs, summing to 3.5 min.", "PBEsol relaxation, 2 runs (3 atoms): 5 s (12×12×12 k-mesh, 5 steps) and 9 s (10,164 k-points, 4 steps) on 4 vCPUs.", "The learned potential PET-OMAD, relaxation, and quasi-harmonic phonons in supercells (3-atom unit cell): 37 s on 4 vCPUs (Intel Xeon).", "The learned potential PET-MAD, relaxation, and quasi-harmonic phonons in supercells (3-atom unit cell): 54 s on 4 vCPUs (Intel Xeon).", "The learned potential PET-OMat, relaxation, and quasi-harmonic phonons in supercells (3-atom unit cell): 37 s on 4 vCPUs (Intel Xeon).", "Together these used 2.4 vCPU-hours."]}}